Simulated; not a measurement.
{"material": "RhZn", "structure_type": "space group Pm-3m", "space_group": "Pm-3m (221)", "method": "Plane-wave PAW DFT, on a perfect, fully ordered crystal. r²SCAN, PBEsol and RPBE each relaxed it at 0 K within its space group, and searched its primitive cell for a lower electronic or magnetic state. Each keeps its own lattice. The main method is r²SCAN, whose lattice and moments any further method takes, with no such search. Spin–orbit coupling is left out unless it's named. The linearised Boltzmann equation was solved with harmonic phonons and their couplings from density-functional perturbation theory. It leaves out thermal expansion, anharmonicity, defects, and scattering by other electrons or by spins. A mean resistivity is that of the mean conductivity. A mean free path is the Fermi surface's ρλ over the resistivity, unless it's weighted by the current.", "lab_check": "This method missed its lab check. At room temperature the main method differed from the measured phonon-limited resistivities of 10 compounds by a factor of 1.6 on average (7 too low). Studies of one compound can differ by 70%. It differed from 16 less certain values, most of which include defects' resistance, by a factor of 1.9 on average (15 too low).", "conventional_cell_by_method": {"r²SCAN": {"a_A": 2.9857}, "PBEsol": {"a_A": 2.9734}, "RPBE": {"a_A": 3.046}}, "primitive_cell_in_r²SCAN": {"vectors_A": [[2.9857, 0.0, 0.0], [0.0, 2.9857, 0.0], [0.0, 0.0, 2.9857]], "fractional_sites": [["Rh", 0.0, 0.0, 0.0], ["Zn", 0.5, 0.5, 0.5]]}, "by_method": {"r²SCAN": {"resistivity_uohm_cm": {"295 K": 4.45, "373 K": 5.74, "673 K": 10.8}, "at_295_K": {"mean_free_path_nm": 16.5, "current_weighted_mean_free_path_nm": 18.2}, "on_the_0_K_Fermi_surface": {"electron_phonon_coupling": 0.205, "transport_coupling": 0.214, "log_mean_phonon_meV": 14.3, "squared_plasma_energy_eV2": 53.2}}, "PBEsol": {"resistivity_uohm_cm": {"295 K": 5.03, "373 K": 6.44, "673 K": 11.6}, "at_295_K": {"mean_free_path_nm": 14.3, "current_weighted_mean_free_path_nm": 16.6}, "on_the_0_K_Fermi_surface": {"electron_phonon_coupling": 0.195, "transport_coupling": 0.207, "log_mean_phonon_meV": 13.9, "squared_plasma_energy_eV2": 51.1}}, "RPBE": {"resistivity_uohm_cm": {"295 K": 5.62, "373 K": 7.27, "673 K": 13.5}, "at_295_K": {"mean_free_path_nm": 13.5, "current_weighted_mean_free_path_nm": 15.2}, "on_the_0_K_Fermi_surface": {"electron_phonon_coupling": 0.217, "transport_coupling": 0.225, "log_mean_phonon_meV": 12.8, "squared_plasma_energy_eV2": 45.7}}, "r²SCAN with spin–orbit coupling": {"resistivity_uohm_cm": {"295 K": 5.04, "373 K": 6.46, "673 K": 11.8}, "at_295_K": {"mean_free_path_nm": 14.5, "current_weighted_mean_free_path_nm": 16.1}, "on_the_0_K_Fermi_surface": {"electron_phonon_coupling": 0.231, "transport_coupling": 0.242, "log_mean_phonon_meV": 13.9, "squared_plasma_energy_eV2": 52.0}}}, "mean_resistivity_at_295_K": {"range_across_methods_as_percent_of_their_mean": 23.0, "over_copper's_in_the_same_functional": {"r²SCAN": 2.68, "PBEsol": 3.1, "RPBE": 3.01, "r²SCAN with spin–orbit coupling": 3.04}}, "convergence_in_r²SCAN_at_295_K": {"meshes": {"electrons": [20, 20, 20], "phonons": [5, 5, 5], "scattering": [20, 20, 20]}, "compared_with": {"electrons": [28, 28, 28], "phonons": [7, 7, 7], "scattering": [28, 28, 28]}, "largest_change_of_the_resistivity_along_an_axis_percent": -0.2}, "run_times": ["r²SCAN relaxation of the crystal, with a search for lower electronic states, in the DFT code (2 atoms): 21 s on 32 vCPUs (Intel Xeon).", "PBEsol relaxation of the crystal, with a search for lower electronic states, in the DFT code (2 atoms): 28 s on 32 vCPUs (Intel Xeon).", "RPBE relaxation of the crystal, with a search for lower electronic states, in the DFT code (2 atoms): 20 s on 32 vCPUs (Intel Xeon).", "r²SCAN phonons and phonon-limited resistivity, in the DFT code (2 atoms): 184 s on 32 vCPUs (Intel Xeon).", "PBEsol phonons and phonon-limited resistivity, in the DFT code (2 atoms): 167 s on 32 vCPUs (AMD EPYC 9755).", "RPBE phonons and phonon-limited resistivity, in the DFT code (2 atoms): 80 s on 32 vCPUs (AMD EPYC).", "r²SCAN with spin–orbit coupling phonons and phonon-limited resistivity, in the DFT code, 2 runs (2 atoms): 785 to 942 s each on 32 vCPUs (AMD EPYC 9755).", "r²SCAN phonons and phonon-limited resistivity, in the DFT code, 2 runs (2 atoms): 46 to 76 s each on one H100.", "PBEsol phonons and phonon-limited resistivity, in the DFT code (2 atoms): 54 s on one H100.", "RPBE phonons and phonon-limited resistivity, in the DFT code (2 atoms): 30 s on one H100."]}